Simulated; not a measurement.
{"formula": "Eu6NpO12", "space_group": "R-3", "property": "relaxed structure and formation energy", "method": {"name": "r²SCAN", "program": "dft", "known_error": "On compounds of Pa to Cm in our tests, with or without rVV10, it missed over 50 measured formation enthalpies by 0.07 to 0.08 eV per atom and 147 volumes by 2.2% on average."}, "notes": ["A learned potential took the relaxation's first steps, and DFT finished it. No distortion of lower symmetry was looked for, except any that an order of spins or orbitals brings, so the crystal may be unstable against one.", "The values with spin–orbit coupling rest on a further run, with no atom moved and the spins started along c. All the others leave it out. With Pa to Cm we haven't tested the coupling's effect on the formation energy against measurement, and it can differ much between functionals and between programs.", "The hull is built from a list of measured and predicted phases of these elements, in the same method. Most of those were relaxed by a learned potential and then loosely by DFT, which in a few left the potential's cell as it was.", "In our tests the cohesive energies of Th to Cm missed by up to 1 eV per atom.", "A label such as O1 counts that element's sites, in the structure's order.", "Our list of phases has no other structure of this formula, so none was compared.", "r²SCAN puts Eu's filled 4f levels too high, which narrows the gap of a compound of divalent Eu or closes it, and its volume can be 5% too small. It also binds trivalent Eu too weakly, by about 0.6 eV for each Eu atom beyond its usual error, in our test against measurement.", "A partly filled 5f shell has several states in r²SCAN, and a calculation can end in one that is up to 0.1 eV per atom above the lowest, with another gap and another ranking of the magnetic orders.", "The moments on neptunium are the spins alone, without the orbital moment, which opposes the spin and is usually as large or larger. The real moments on neptunium, and their order, may be quite different, or they may vanish.", "Neptunium has no stable isotope, so this crystal is radioactive.", "r²SCAN can choose the wrong magnetic order, or give one to a crystal that really has none."], "caution": "Some of these results are doubtful; see the notes after them.", "values": {"formation_energy_eV_per_atom": -3.236, "energy_above_hull_meV_per_atom": 0, "cohesive_energy_eV_per_atom": 5.95, "band_gap_eV": 0.31, "gap_is_direct": false, "least_direct_gap_eV": 0.37, "density_g_per_cm3": 7.92, "volume_Å3_per_atom": 14.79, "magnetic_order": "ferromagnetic", "kind_of_order_is_decided_in_this_method": false, "net_moment_μB_per_formula_unit": 37.0, "formation_energy_with_spin_orbit_eV_per_atom": -3.273, "band_gap_with_spin_orbit_eV": 0.32, "dimensions_of_bonding": 3, "is_polar": false, "nearest_neighbours_Å": {"Np–O": 2.07, "Eu–O": 2.24}, "neighbours": {"Eu": "7 O at 2.24 to 2.66 Å", "Np": "6 O at 2.07 Å [NpO₆ octahedron, angles 84 to 96°]", "O1": "4 Eu at 2.24 to 2.39 Å", "O2": "1 Np at 2.07 Å and 3 Eu (1 at 2.41, 1 at 2.45 and 1 at 2.66 Å)"}, "shortest_distances_of_other_pairs_Å": {"Eu–Np": 3.69, "Eu–Eu": 3.7}, "lowest_mixture_of_other_formulas": [{"formula": "Eu3NpO7", "space_group": "P-1", "share_of_atoms": 0.579, "formation_energy_eV_per_atom": -3.322, "structure_is_by_analogy": true}, {"formula": "Eu2O3", "space_group": "Ia-3", "share_of_atoms": 0.263, "formation_energy_eV_per_atom": -3.137}, {"formula": "EuO2", "space_group": "C2/m", "share_of_atoms": 0.158, "formation_energy_eV_per_atom": -2.653, "structure_is_by_analogy": true}], "energy_above_that_mixture_meV_per_atom": -68}, "structure": {"cell": {"a": 10.058, "c": 9.621}, "sites": [["Eu", "18f", 0.0437, 0.2544, 0.6475], ["Np", "3a", 0, 0, 0], ["O", "18f", 0.0319, 0.2242, 0.4003], ["O", "18f", 0.0421, 0.1945, 0.8906]], "relaxed_in": "r²SCAN", "before_relaxation": {"source": "a guess, made by putting other elements into another crystal's structure, and relaxing or resizing it with learned potentials", "space_group": "R-3", "cell": {"a": 10.06, "c": 9.617}, "sites": [["Eu", "18f", 0.0439, 0.2545, 0.6477], ["Np", "3a", 0, 0, 0], ["O", "18f", 0.0323, 0.2243, 0.4005], ["O", "18f", 0.042, 0.1946, 0.8909]]}}, "notes_on_the_results": {"notes": ["Through its 7 O, Eu shares edges with 8 Eu and 1 Np, and corners with 2 Eu and 1 Np. Through its 6 O, Np shares edges with 6 Eu, and corners with 6 Eu.", "The formation energy is relative to distorted bcc Eu (antiferromagnetic in r²SCAN), α-Np and O₂ molecules.", "The relaxed crystal is itself among the listed phases, one built by analogy with a form of Nd₆NpO₁₂.", "Its Eu has a moment of about 6 μB, which marks it as trivalent, or nearly so. The real trivalent ion has no moment in its ground state, since its orbital moment, which is left out here, cancels its spin. r²SCAN also puts its one empty majority-spin 4f level at or just above the Fermi level, which closes any real gap or makes it far too narrow.", "The magnetic order is undecided, since the lowest states are too close to rank with confidence.", "The band gap is indirect, from a point near k = (0.12, 0.43, 0.18) to the zone-boundary point k = (0, 1, 0.5). Both edges of the gap belong to the majority spin. The least direct gap within one spin lies at a point near k = (0.13, 0.61, 0.35). r²SCAN puts the filled 5f levels of neptunium too high and the empty ones too low, so the real gap may be much wider than r²SCAN's, as it was by 1.5 to 2 eV in our tests of three dioxides. Here k is in the reciprocal axes of the conventional cell.", "Spin–orbit coupling changes the gap by at most a third, and on average narrows the direct gaps by under a third of the least one, so the bands are taken not to be inverted by it."]}, "run_times": {"relaxation_and_ground_state": ["The learned potential PET-OMat, first guess at the structure, which DFT may not use (19 atoms): 8 s on 4 vCPUs (AMD EPYC).", "r²SCAN single point, 5 runs (19 atoms, spin-polarised): from 96 s (54 k-points, light settings) to 3.1 min (54 k-points) on 4 vCPUs (Intel Xeon), summing to 11 min.", "r²SCAN single point, 37 runs (spin-polarised): from 18 s (38 atoms, 3×3×3 k-mesh, light settings) to 9.2 min (19 atoms, 54 k-points, light settings) on 16 vCPUs, summing to 85 min.", "r²SCAN relaxation (19 atoms, 81 k-points, spin-polarised, 8 steps): 3.6 min on 16 vCPUs (Intel Xeon).", "r²SCAN single point with band energies, 3 runs (19 atoms, spin-polarised): from 40 s (54 k-points, bands at 15 k-points) to 76 s (160 k-points, bands at 44 k-points) on 16 vCPUs (AMD EPYC), summing to 3.2 min.", "r²SCAN+SOC single point with band energies, 2 runs (19 atoms, 54 k-points): 2.7 min (bands at 15 k-points) and 10 min (with a search for the band edges over many further k-points) on 16 vCPUs (AMD EPYC).", "Together these used 29 vCPU-hours."]}}